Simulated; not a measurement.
{"formula": "YPt7Ge2", "space_group": "I4/mmm", "property": "orbital make-up of the electronic states", "method": {"name": "r²SCAN, with Löwdin's projections of the states", "program": "our DFT code", "known_error": "In our tests on 61 crystals, our DFT code and VASP agreed within 0.05 eV on a centre and 1 point on a share nine times in ten, but another choice of orbitals often changes a share by 10 to 60% of itself, and typically moves a centre by 0.1 eV, or by 0.3 for an early metal's d and 0.7 for a metal's p."}, "notes": ["Our DFT code projects the states on free atoms' orbitals, made orthogonal by Löwdin's method, and our own script averages over energy, so counts and shares are approximate.", "A shell's centre is the mean energy of the middle 80% of its filled states, over all its element's atoms, and its marks are the means around their 10% and 90% points. Its count includes its share of the bonds, so a formally empty shell has one too.", "Energies are from the Fermi level, and states are counted down to −12 eV, or −17 for Y 4d, Ge 4s and Ge 4p. A shell may have gaps between its marks, so its centre is a mean and needn't be a level. Weight in a distant band can pull a mark far out, and the centre too.", "Densities of states are of both spins, and are converged to about 5%, except beside narrow peaks and in dips. Those at the Fermi level are averaged over about 0.1 eV, so beside a steep edge they take in its tail.", "The rest of the states lies in shells that aren't named, such as most elements' outer s, or in no orbital, as between the atoms. Most metals' empty p shells aren't projected on, so their neighbours' counts and shares take in part of that weight.", "The d shell of Y is wide enough to take in part of the neighbours' states, so its weight in the filled states and at the Fermi level can be too high.", "These states are calculated without spin–orbit coupling, which would split Pt 5d."], "structure": {"cell": {"a": 4.06, "c": 20.427}, "sites": [["Y", "2a", 0, 0, 0], ["Pt", "2b", 0, 0, 0.5], ["Pt", "4d", 0, 0.5, 0.25], ["Pt", "8g", 0, 0.5, 0.1035], ["Ge", "4e", 0, 0, 0.3249]], "relaxed_in": "r²SCAN", "starting_structure": "a calculated one from the Alexandria database"}, "values": {"filled_shells": {"Y 4d": {"electrons_per_atom": 2.2, "centre_eV": -3.4, "lower_mark_eV": -5.7, "upper_mark_eV": -1.0}, "Pt 5d": {"electrons_per_atom": 9.0, "centre_eV": -3.37, "lower_mark_eV": -5.6, "upper_mark_eV": -1.4}, "Ge 4s": {"electrons_per_atom": 1.4, "centre_eV": -10.13, "lower_mark_eV": -11.6, "upper_mark_eV": -2.9}, "Ge 4p": {"electrons_per_atom": 2.8, "centre_eV": -5.12, "lower_mark_eV": -7.1, "upper_mark_eV": -1.5}}, "states_at_the_fermi_level_per_eV_per_atom": 0.28, "mean_states_per_eV_per_atom_in_ranges_from_the_fermi_level": {"−1.5 to 0 eV": 0.52, "−0.3 to 0 eV": 0.36, "0 to 0.3 eV": 0.23, "0 to 1.5 eV": 0.28}, "shares_at_the_fermi_level_percent": {"Pt 5d": 54, "Ge 4p": 16, "Y 4d": 6, "Ge 4s": 4, "the rest": 21}, "states_at_the_fermi_level_per_eV_per_atom_of_its_element": {"Y 4d": 0.16, "Pt 5d": 0.21, "Ge 4s": 0.049, "Ge 4p": 0.22}}, "ground_state": {"method": "r²SCAN", "program": "our DFT code", "energy_above_hull_meV_per_atom": 10, "magnetic_order": "none"}, "notes_on_the_results": {"notes": ["Within 1.5 eV of the Fermi level the density of states, per eV and atom and averaged over about 0.1 eV, is highest (0.94) at the lower end of that range. Within 1.5 eV of the Fermi level it is lowest (0.21) at +0.25 eV."]}, "run_times": {"this_property": ["Our DFT code, r²SCAN single point with density of states (10 atoms, 9×9×9 k-mesh, 17×17×17 k-mesh for the density of states): 38 s on 16 vCPUs (AMD EPYC)."]}}